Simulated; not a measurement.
{"series": "Capture at the (-3/-4) level of defects on a site of Al in wurtzite AlN", "what_changes": "the atom that is put in", "about": "These values are gathered from the members' own records, and the series may have further members that aren't given here. A pair of members is compared in the methods that have both. The methods disagree on it if two put it in opposite orders, each by more than any stated margin, and it's otherwise too close to tell if one is within that margin. Signs are counted likewise. A percentage is null where the mean size is within the margin. Agreement between methods doesn't show that they're right.", "quantities": [{"quantity": "the level above the valence band, in eV", "methods_and_checks": ["DFT, in supercells of 120 to 224 sites, with the screened hybrid HSE06, r²SCAN with 1/ε∞ of exact exchange (DD-r²SCAN), the middle-range hybrid HISS and plain r²SCAN. Each has its own band edges and its own curves, along the line between the two charges' minima. A small v is a vacancy. HSE06's levels passed their lab check, missing 55 measured ones, mostly in Si, Ge and GaN, by 0.13 eV on average (10% of the gap), while HISS's and r²SCAN's failed it. HSE06's differences within a host missed by 0.14 eV, nearly their own mean size, its only three in oxides were about 0.4 eV too shallow, and no gate oxide or silicon nitride was checked."], "members": [{"member": "N_Al", "note": "Its own record has further notes.", "HSE06": 5.1, "DD-r²SCAN": 5.66, "HISS": 5.59, "r²SCAN": 4.56}, {"member": "P_Al", "note": "-3 is never the stable charge. Its own record has further notes. It's outside the gap in r²SCAN.", "HSE06": 5.46, "DD-r²SCAN": 6.04, "HISS": 5.98, "r²SCAN": 4.98}, {"member": "As_Al", "note": "-3 is never the stable charge. Its own record has further notes. It's outside the gap in r²SCAN.", "HSE06": 5.51, "DD-r²SCAN": 6.07, "HISS": 6.02, "r²SCAN": 5.02}, {"member": "Ir_Al", "note": "Its own record has further notes. It's outside the gap in r²SCAN.", "HSE06": 5.55, "DD-r²SCAN": 6.16, "HISS": 6.27, "r²SCAN": 4.96}], "agreement": {"margin": 0.03, "all methods": {"on_each_member's_sign": {"agree": 4, "disagree": 0}, "on_each_pair's_order": {"agree": 3, "disagree": 1, "too_close_to_tell": 2}}, "DD-r²SCAN against HSE06": {"on_each_member's_sign": {"agree": 4, "disagree": 0}, "on_each_pair's_order": {"agree": 5, "disagree": 0, "too_close_to_tell": 1}, "mean_difference": 0.578, "mean_absolute_difference_as_percent_of_the_mean_size": 10.7, "mean_absolute_difference_in_changes_between_members_as_percent_of_their_mean_size": 12.1}, "HISS against HSE06": {"on_each_member's_sign": {"agree": 4, "disagree": 0}, "on_each_pair's_order": {"agree": 6, "disagree": 0}, "mean_difference": 0.56, "mean_absolute_difference_as_percent_of_the_mean_size": 10.4, "mean_absolute_difference_in_changes_between_members_as_percent_of_their_mean_size": 50.0}, "r²SCAN against HSE06": {"on_each_member's_sign": {"agree": 4, "disagree": 0}, "on_each_pair's_order": {"agree": 4, "disagree": 1, "too_close_to_tell": 1}, "mean_difference": -0.525, "mean_absolute_difference_as_percent_of_the_mean_size": 9.7, "mean_absolute_difference_in_changes_between_members_as_percent_of_their_mean_size": 27.1}}}, {"quantity": "the mean of the two charges' relaxation energies, in eV", "methods_and_checks": ["DFT, in supercells of 120 to 224 sites, with the screened hybrid HSE06, r²SCAN with 1/ε∞ of exact exchange (DD-r²SCAN), the middle-range hybrid HISS and plain r²SCAN. Each has its own band edges and its own curves, along the line between the two charges' minima. A small v is a vacancy. These missed their lab check: 20 in HSE06, mostly in GaN, were too large by 0.17 eV on average (53% of their mean), as an offset and not a factor, though changes within a host were good to 28%."], "members": [{"member": "N_Al", "note": "Its own record has further notes.", "HSE06": 1.38, "DD-r²SCAN": 1.47, "HISS": 1.54, "r²SCAN": 1.27}, {"member": "P_Al", "note": "-3 is never the stable charge. Its own record has further notes.", "HSE06": 0.87, "DD-r²SCAN": 0.91, "HISS": 0.94, "r²SCAN": 0.81}, {"member": "As_Al", "note": "-3 is never the stable charge. Its own record has further notes.", "HSE06": 0.9, "DD-r²SCAN": 0.94, "HISS": 0.97, "r²SCAN": 0.85}, {"member": "Ir_Al", "note": "Its own record has further notes.", "HSE06": 0.86, "DD-r²SCAN": 0.89, "HISS": 0.83, "r²SCAN": 0.85}], "agreement": {"margin": 0.03, "all methods": {"on_each_member's_sign": {"agree": 4, "disagree": 0}, "on_each_pair's_order": {"agree": 3, "disagree": 1, "too_close_to_tell": 2}}, "DD-r²SCAN against HSE06": {"on_each_member's_sign": {"agree": 4, "disagree": 0}, "on_each_pair's_order": {"agree": 4, "disagree": 0, "too_close_to_tell": 2}, "mean_difference": 0.05, "mean_absolute_difference_as_percent_of_the_mean_size": 5.0, "mean_absolute_difference_in_changes_between_members_as_percent_of_their_mean_size": 11.3}, "HISS against HSE06": {"on_each_member's_sign": {"agree": 4, "disagree": 0}, "on_each_pair's_order": {"agree": 4, "disagree": 0, "too_close_to_tell": 2}, "mean_difference": 0.0675, "mean_absolute_difference_as_percent_of_the_mean_size": 8.2, "mean_absolute_difference_in_changes_between_members_as_percent_of_their_mean_size": 35.8}, "r²SCAN against HSE06": {"on_each_member's_sign": {"agree": 4, "disagree": 0}, "on_each_pair's_order": {"agree": 3, "disagree": 0, "too_close_to_tell": 3}, "mean_difference": -0.0575, "mean_absolute_difference_as_percent_of_the_mean_size": 5.7, "mean_absolute_difference_in_changes_between_members_as_percent_of_their_mean_size": 19.5}}}, {"quantity": "the classical barrier to capturing an electron, in eV, where the level is in the gap and the curves give one under 2.5", "methods_and_checks": ["DFT, in supercells of 120 to 224 sites, with the screened hybrid HSE06, r²SCAN with 1/ε∞ of exact exchange (DD-r²SCAN), the middle-range hybrid HISS and plain r²SCAN. Each has its own band edges and its own curves, along the line between the two charges' minima. A small v is a vacancy. These missed their lab check: half of 16 in HSE06 were 0.12 to 2.3 eV where the measured activation energy is under 0.09, so a high one doesn't show that the real capture is slow."], "members": [{"member": "N_Al", "note": "Its own record has further notes.", "DD-r²SCAN": 0.05, "HISS": 0.06}, {"member": "P_Al", "note": "-3 is never the stable charge. Its own record has further notes.", "DD-r²SCAN": 0.03, "HISS": 0.03}, {"member": "As_Al", "note": "-3 is never the stable charge. Its own record has further notes.", "DD-r²SCAN": 0.04, "HISS": 0.04}, {"member": "Ir_Al", "note": "Its own record has further notes.", "DD-r²SCAN": 0.05, "HISS": 0.07}]}]}